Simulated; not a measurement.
{"formula": "Zn2(SeO4)(TeO3)", "space_group": "P2_1", "property": "refractive index and optical absorption", "method": {"name": "r²SCAN by independent particles, moved to HSE06's gap, without excitons, local fields, phonons or spin–orbit coupling", "program": "dft", "known_error": "In our tests on 54 crystals with direct gaps over 1.2 eV, it missed the refractive index measured below the gap by 3% on average, while Abbe numbers were about a quarter too high, and absorption near the edge was often only half the measured."}, "notes": ["Local fields would lower the index and the absorption most for light polarised perpendicular to its layers. In our tests on four layered semiconductors, that index less the one within the layers was 0.2 to 0.6 too high, so a large birefringence may be half the real one, and a small one many times too small or of the wrong sign. If p, d or f levels of Te form a band edge, spin–orbit coupling mixes them, which can brighten a weak or forbidden transition, though not one that parity forbids.", "The remaining notes are on the crystal's structure and ground state.", "The gap in r²SCAN is typically 20 to 30% too narrow, by our tests."], "structure": {"cell": {"a": 5.189, "b": 8.184, "c": 7.206, "beta": 101.9}, "sites": [["Zn", "2a", 0.0084, 0, 0.2441], ["Zn", "2a", 0.4587, 0.1928, 0.0202], ["Te", "2a", 0.0083, 0.9157, 0.8284], ["Se", "2a", 0.4568, 0.2977, 0.5766], ["O", "2a", 0.1806, 0.7109, 0.8498], ["O", "2a", 0.2142, 0.3762, 1.0005], ["O", "2a", 0.2378, 0.8493, 0.4312], ["O", "2a", 0.2478, 1.0015, 0.0438], ["O", "2a", 0.2902, 0.4601, 0.616], ["O", "2a", 0.31, 0.2241, 0.3665], ["O", "2a", 0.4605, 0.1536, 0.7381]], "relaxed_in": "r²SCAN", "starting_structure": "a calculated one from the Open Quantum Materials Database"}, "values": {"refractive_index_at_long_wavelengths": 1.86, "electronic_permittivity": 3.45, "refractive_index_at_589_nm": 1.89, "refractive_index_at_589_nm_by_polarisation": {"along b": 1.88, "at 17° from c": 1.88, "at 28° from a": 1.91}, "birefringence_at_long_wavelengths": 0.033, "birefringence_at_589_nm": 0.036, "abbe_number": 37, "onset_of_direct_absorption_at_1_per_μm_eV": 5.41, "onset_above_band_gap_eV": 0.14, "onset_of_direct_absorption_at_10_per_μm_eV": 5.58, "direct_absorption_at_589_nm_per_μm": 0, "efficiency_of_an_ideal_solar_cell_0.5_μm_thick_by_direct_absorption_percent": 0.0}, "ground_state": {"method": "r²SCAN", "program": "dft", "energy_above_hull_meV_per_atom": 38, "magnetic_order": "none"}, "notes_on_the_results": {"notes": ["Every transition is moved up by 1.25 eV, which makes the least direct gap 5.40 eV, as in HSE06. The band gap in HSE06 is 5.27 eV, and without phonons nothing is absorbed between the two.", "The transition across r²SCAN's least direct gap, at Γ, is weak: its Kane energy 2|p|²/m is 0.77 eV, as a mean over polarisations. That is summed over the 2 transitions within about 0.03 eV of the lowest. The first transition at that point whose mean Kane energy is 1 eV or more lies 1.43 eV higher.", "The polarisations' onsets lie close together: their spread, from where one reaches 1 per μm to where all do, is 0.07 eV.", "Up to 12 eV, the mean ε₂, smoothed, has peaks of 3.9 at 7.1 eV and 3.2 at 9.7 eV.", "The onsets share the error of HSE06's gap. In our tests on crystals other than halides to which it gave 4 to 6 eV, HSE06 missed 14 measured band gaps by 0.4 eV on average, nearly always too narrow, and 28 edges of absorption by as much, either way."]}, "run_times": {"this_property": ["HSE06 single point with band energies (22 atoms, 20 k-points, bands at 8 k-points): 60 s on 16 vCPUs (AMD EPYC).", "r²SCAN single point with independent-particle optics, 2 runs (22 atoms, 60 k-points): 73 s (1 k-point for the optics, 38 empty bands) and 20 min (65 empty bands) on 4 vCPUs (AMD EPYC).", "Together these used 1.7 vCPU-hours."]}}